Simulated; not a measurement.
{"formula": "AgNiF3", "space_group": "R-3", "property": "relaxed structure and formation energy", "method": {"name": "r²SCAN+U (U = 2.4 eV on Ni)", "program": "dft", "known_error": "On oxides and halides with a U in our tests, it missed measured formation enthalpies by 0.03 eV per atom and volumes by 1% on average. Its competing phases and elements may have used any of our builds. Put on one zero, their energies agreed within 0.13 meV per atom in nine of ten, but about one magnetic run in fifty ended in another state."}, "notes": ["A learned potential took the relaxation's first steps, and DFT finished it. No distortion of lower symmetry was looked for, except any that an order of spins or orbitals brings, so the crystal may be unstable against one.", "The hull is built from a list of measured and predicted phases of these elements, in the same method. Most of those were relaxed by a learned potential and then loosely by DFT, which in a few left the potential's cell as it was.", "The energies of the metals with a U, and of O₂, F₂ and Cl₂, each have a shift that is fitted to measured formation enthalpies.", "In our tests on fluorides of Cr and Co, the method favoured the metal's higher valence by about 0.2 eV per metal atom, which bears on the energy above the hull.", "The formation energy is relative to fcc Ag, Ni's fitted energy and F₂'s fitted energy.", "In our tests on five chlorides and bromides, the gap in r²SCAN with a U was up to 1.5 eV too narrow. We have tested no fluoride, whose gap may be several eV too narrow.", "r²SCAN+U can choose the wrong magnetic order, or give one to a crystal that really has none."], "caution": "Some of these results are doubtful; see the notes after them.", "values": {"formation_energy_eV_per_atom": -1.828, "energy_above_hull_meV_per_atom": 39, "band_gap_eV": 2.03, "gap_is_direct": true, "least_direct_gap_eV": 2.03, "density_g_per_cm3": 5.52, "volume_Å3_per_atom": 13.46, "magnetic_order": "ferromagnetic", "kind_of_order_is_decided_in_this_method": false, "net_moment_μB_per_formula_unit": 2.0, "dimensions_of_bonding": 3, "is_polar": false, "nearest_neighbours_Å": {"Ni–F": 2.0, "Ag–F": 2.38}, "neighbours": {"Ag": "6 F (3 at 2.38 and 3 at 2.57 Å) and 3 Ag at 3.11 Å [AgF₆ octahedron, angles 67 to 102°]", "Ni": "6 F (3 at 2.00 and 3 at 2.02 Å) [NiF₆ octahedron, angles 81 to 96°]", "F": "2 Ni at 2.00 and 2.02 Å (99° apart) and 2 Ag at 2.38 and 2.57 Å"}, "shortest_distances_of_other_pairs_Å": {"Ni–Ni": 3.05, "Ag–Ni": 3.17}, "lowest_mixture_of_other_formulas": [{"formula": "Ag2NiF4", "space_group": "Pbam", "share_of_atoms": 0.7, "formation_energy_eV_per_atom": -1.667, "structure_is_from": "Alexandria"}, {"formula": "NiF2", "space_group": "P4_2/mnm", "share_of_atoms": 0.3, "formation_energy_eV_per_atom": -2.309, "structure_is_from": "the Materials Project"}], "energy_above_that_mixture_meV_per_atom": 31}, "structure": {"cell": {"a": 5.28, "c": 16.727}, "sites": [["Ag", "6c", 0, 0, 0.1477], ["Ni", "6c", 0, 0, 0.3371], ["F", "18f", 0.0072, 0.3762, 0.9328]], "relaxed_in": "r²SCAN+U (U = 2.4 eV on Ni)", "before_relaxation": {"source": "a calculated one from the Alexandria database", "space_group": "R-3", "cell": {"a": 5.374, "c": 16.867}, "sites": [["Ag", "6c", 0, 0, 0.1458], ["Ni", "6c", 0, 0, 0.3374], ["F", "18f", 0.0076, 0.3792, 0.933]]}}, "notes_on_the_results": {"notes": ["Another state ties with parallel spins, which are shown by convention.", "The lowest orders that were compared lie within 1 meV per magnetic atom of each other, so in this method the crystal would order only below about 10 K, if at all, unless other pairs of spins couple more strongly.", "Through its 6 F, Ag shares a face with 1 Ni, edges with 3 Ag, and corners with 9 Ni. Through its 6 F, Ni shares a face with 1 Ag, edges with 3 Ni, and corners with 9 Ag.", "The crystal lies 39 meV per atom above another structure of this formula, one from our own calculations in space group Pnma. That structure has a formation energy of −1.867 eV per atom and 12.2 Å³ per atom, and is listed with 20 atoms in its primitive cell. On its own mesh of k-points, that structure's gap is 2.4 eV in r²SCAN+U (a full calculation may find another magnetic order, and a gap that differs by about 1 eV).", "The magnetic order is undecided, since the lowest states are too close to rank with confidence.", "The gap depends on the order: in r²SCAN+U and on the same k-points, another state, with opposed spins and no net moment, has a gap that is 0.14 eV wider.", "Occupations of the d shells' natural orbitals, out of 1 for each spin, with U = 2.4 eV on Ni: Ni, majority 1.00 × 5 and minority 1.00 × 3, 0.10 × 2.", "The band gap is direct, at Γ. Both edges of the gap belong to the majority spin."]}, "run_times": {"relaxation_and_ground_state": ["The learned potential PET-OMat, first guess at the structure, which DFT may not use (10 atoms): 12 s on 4 vCPUs (AMD EPYC).", "r²SCAN+U single point, 6 runs: from 6 s (10 atoms, 4×4×4 k-mesh, light settings) to 15 s (20 atoms, 32 k-points, spin-polarised, light settings) on 4 vCPUs, summing to 64 s.", "r²SCAN+U single point, 7 runs (spin-polarised): from 8 s to 24 s (both of those: 20 atoms, 32 k-points, light settings) on 16 vCPUs, summing to 94 s.", "r²SCAN+U relaxation (10 atoms, 81 k-points, spin-polarised, 6 steps): 11 s on 16 vCPUs (AMD EPYC).", "r²SCAN+U single point with band energies, 2 runs (10 atoms, 392 k-points, spin-polarised): 11 s (bands at 4 k-points) and 13 s (bands at 89 k-points) on 16 vCPUs (AMD EPYC).", "Together these used 39 vCPU-minutes."]}}